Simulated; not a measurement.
{"formula": "Li4PbFeO6", "space_group": "C2", "property": "band gap", "method": {"name": "HSE06, without phonons or spin–orbit coupling, but for the values that name the coupling", "program": "dft", "known_error": "In our tests on 44 magnetic insulators of 3d metals, HSE06 missed the measured gap, mostly an edge of absorption, by 0.7 eV on average, and was usually too wide."}, "notes": ["Whether the gap is direct is judged in the zone of the magnetic cell, which is twice as large as the crystal's primitive cell and folds its bands.", "That is with the moments along c, and is only an estimate, since a magnet's band edges may be other states in the two methods.", "The remaining notes are on the crystal's structure and ground state.", "r²SCAN+U can choose the wrong magnetic order, or give one to a crystal that really has none."], "structure": {"cell": {"a": 5.163, "b": 9.346, "c": 5.09, "beta": 107.3}, "sites": [["Li", "2a", 0, 0, 0], ["Li", "2a", 0, 0.3071, 0], ["Li", "2a", 0, 0.6244, 0], ["Li", "2b", 0, 0.1505, 0.5], ["Pb", "2b", 0, 0.8136, 0.5], ["Fe", "2b", 0, 0.4878, 0.5], ["O", "4c", 0.2256, 0.4878, 0.2786], ["O", "4c", 0.2336, 0.3407, 0.743], ["O", "4c", 0.2338, 0.6439, 0.7443]], "relaxed_in": "r²SCAN+U (U = 2.5 eV on Fe)", "starting_structure": "a calculated one from the Open Quantum Materials Database"}, "values": {"band_gap_eV": 1.7, "gap_type": "indirect", "least_direct_gap_eV": 1.83, "band_gap_with_spin_orbit_eV": 1.7, "sizes_of_the_largest_moments_within_atomic_spheres_μB": {"Fe": 3.33}}, "ground_state": {"method": "r²SCAN+U", "program": "dft", "energy_above_hull_meV_per_atom": 36, "band_gap_eV": 0.62, "band_gap_with_spin_orbit_eV": 0.61, "magnetic_order": "antiferromagnetic"}, "notes_on_the_results": {"notes": ["Spin–orbit coupling doesn't change the gap in r²SCAN+U on this structure, and so is taken not to change HSE06's.", "The coupling changes the ground state's gap by at most a third, and on average narrows its direct gaps by under a third of the least one, so the bands are taken not to be inverted by it."]}, "run_times": {"this_property": ["HSE06 single point with band energies (24 atoms, 32 k-points, bands at 6 k-points, spin-polarised): 41 s on 16 vCPUs (AMD EPYC)."]}}